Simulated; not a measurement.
{"formula": "Cs3Y2ZrTe6", "space_group": "C2/m", "property": "band gap", "method": {"name": "HSE06, without phonons or spin–orbit coupling", "program": "dft", "known_error": "We have no test on such magnets, and in our tests on 44 magnetic insulators of 3d metals HSE06 missed the measured gap by 0.7 eV on average."}, "notes": ["Whether the gap is direct is judged in the zone of the magnetic cell, which is twice as large as the crystal's primitive cell and folds its bands.", "Spin–orbit coupling, which is left out, may narrow or close this gap.", "In our tests on 257 tellurides, it took 0.2 eV off the gap in the median, and up to 0.6.", "HSE06 with spin–orbit coupling isn't set up here for magnets.", "The remaining notes are on the crystal's structure and ground state.", "r²SCAN+rVV10 can give a metal moments that are too large, or that the real one lacks, and can choose the wrong order."], "caution": "The crystal's structure or ground state is in some doubt; see the notes after the results.", "values": {"band_gap_eV": 0.53, "gap_type": "indirect", "least_direct_gap_eV": 0.64, "band_gap_with_spin_orbit_eV": null, "sizes_of_the_largest_moments_within_atomic_spheres_μB": {"Zr": 0.6}}, "structure": {"cell": {"a": 7.686, "b": 13.28, "c": 9.217, "beta": 106.15}, "sites": [["Cs", "2a", 0, 0, 0], ["Cs", "4g", 0, 0.3297, 0], ["Y", "4h", 0, 0.1644, 0.5], ["Zr", "2d", 0, 0.5, 0.5], ["Te", "4i", 0.2402, 0, 0.6926], ["Te", "8j", 0.2236, 0.3379, 0.6882]], "relaxed_in": "r²SCAN+rVV10", "starting_structure": "a calculated one from the Alexandria database"}, "ground_state": {"method": "r²SCAN+rVV10", "program": "dft", "energy_above_hull_meV_per_atom": 40, "band_gap_eV": 0.0, "band_gap_with_spin_orbit_eV": 0.0, "magnetic_order": "antiferromagnetic", "kind_of_order_is_decided_in_this_method": false}, "notes_on_the_results": {"notes": ["The structure was relaxed as a metal's, since r²SCAN+rVV10 leaves it no gap.", "The remaining notes are on the crystal's structure and ground state.", "The magnetic order is undecided, since the lowest states are too close to rank with confidence.", "The ground state's Fermi level lies about 0.3 eV above a gap of about 1.1 eV, with 2 electrons between them for every 24 atoms."]}, "run_times": {"this_property": ["HSE06 single point with band energies, 2 runs (24 atoms, 8 k-points, bands at 7 k-points, spin-polarised): 3.1 to 3.7 min each on 32 vCPUs (Intel Xeon)."]}}